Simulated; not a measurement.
{"formula": "Dy4Si2O7S3", "space_group": "I4_1/amd", "property": "elastic stiffness", "method": {"name": "r²SCAN, from the stresses under small strains with the atoms relaxed, at 0 K", "program": "our DFT code", "known_error": "In our tests of r²SCAN on semiconductors and insulators without moments, the bulk modulus was typically 6% from the measured one (167 crystals), and the shear modulus 4%, mostly too high (57)."}, "notes": ["The remaining notes are on the crystal's structure and ground state.", "Dy is calculated as trivalent, with its 4f electrons held in the core, so their moment and levels are left out. Its PAW file is pslibrary's, regenerated with an added f projector that was set by agreement with VASP.", "The gap in r²SCAN is usually too narrow, but the 4f levels that are left out, above all Pr's and Tb's, can really lie inside a wide gap, and make the real one narrower still."], "caution": "Some of these results are doubtful; see the notes after them.", "structure": {"origin_choice": 2, "cell": {"a": 11.644, "c": 13.615}, "sites": [["Dy", "16g", 0.1722, 0.4222, 0.875], ["Dy", "16h", 0, 0.0134, 0.3408], ["Si", "16h", 0, 0.1247, 0.0961], ["O", "8e", 0, 0.25, 0.1484], ["O", "16h", 0, 0.0173, 0.1738], ["O", "32i", 0.1228, 0.1087, 0.0416], ["S", "4a", 0, 0.75, 0.125], ["S", "4b", 0, 0.25, 0.375], ["S", "16f", 0.3535, 0, 0]], "relaxed_in": "r²SCAN", "starting_structure": "a measured one from the Crystallography Open Database"}, "values": {"bulk_modulus_GPa": null, "shear_modulus_GPa": null, "young_modulus_GPa": null, "poisson_ratio": null, "elastically_stable": null, "elastic_constants_GPa": null, "density_g_per_cm3": 6.58}, "measured": ["Measured: density 6.519 g/cm³ (tetragonal, calculated from X-ray cell)."], "ground_state": {"method": "r²SCAN", "program": "our DFT code", "energy_above_hull_meV_per_atom": 0, "magnetic_order_without_4f_moments": "none"}, "notes_on_the_results": {"notes": ["A strain of about 1% moves atoms by up to 0.27 Å, too far for the stresses to be taken as linear in it, so there are no reliable elastic constants. The crystal is very soft along that motion, or unstable. Atoms of the site O1, counting that element's sites in the structure's order, move furthest, one of them roughly along a, under the strain ε₂ = +1%, ε₅ = −1.5% (x along a and y in the plane of a and b).", "A linear fit to the stresses all the same gives, in GPa, C₁₁ = 227, C₁₂ = 85.6, C₁₃ = 80.5, C₃₃ = 248, C₄₄ = 36.5, C₆₆ = 69.5 (atoms relaxed under strains of about 1%, x along a and y in the plane of a and b). Hill's mean of those gives a bulk modulus of 133 GPa and a shear modulus of 55.5 GPa. These numbers may be far off, and don't count as results."]}, "run_times": {"this_property": ["Our DFT code, r²SCAN relaxation in a fixed cell for the elastic constants, 4 runs (64 atoms, 3×3×3 k-mesh): from 45 s to 1.7 min (both of those: 7 steps) on 16 vCPUs, summing to 4.8 min."]}}